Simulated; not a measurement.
{"formula": "CsKPdF6", "space_group": "P3m1", "property": "spin–orbit splittings at the band edges", "method": {"name": "r²SCAN with spin–orbit coupling", "program": "dft", "known_error": "In our tests on 11 semiconductors with no atom heavier than tellurium, r²SCAN's split-off energies were typically 5% under the measured ones (in Carrier and Wei, arXiv:cond-mat/0403409), while its gaps are usually too narrow, and its spin splittings have had only one test against measurement (Sakano et al., arXiv:1205.3005)."}, "notes": ["The bands, and so the gap, were made self-consistent with spin–orbit coupling, with no atom moved.", "Coordinates of k are in the reciprocal axes of the conventional cell.", "The remaining notes are on the crystal's structure and ground state.", "In our tests on compounds of Rh, Ir, Pd, Pt or Au with oxygen or a halogen, the gap in r²SCAN was typically 30 to 50% narrower than HSE06's, which may itself be too wide."], "structure": {"cell": {"a": 5.977, "c": 5.056}, "sites": [["Cs", "1a", 0, 0, 0], ["K", "1b", "1/3", "2/3", 0.4691], ["Pd", "1c", "2/3", "1/3", 0.6808], ["F", "3d", 0.511, 0.489, 0.8887], ["F", "3d", 0.8205, 0.1795, 0.4696]], "relaxed_in": "r²SCAN", "starting_structure": "a calculated one from the Alexandria database"}, "values": {"r²SCAN_gap_without_the_coupling_eV": 2.78, "r²SCAN_gap_with_the_coupling_eV": 2.72, "valence_top_at": "near k = (0.46, 0.08, 0.5)", "conduction_bottom_at": "near k = (0.5, 0, 0.08)", "valence_spin_splitting_meV": 6, "valence_spin_splitting_coefficient_α_eV_Å": "under 0.05", "conduction_spin_splitting_meV": 3, "conduction_spin_splitting_coefficient_α_eV_Å": "under 0.05"}, "ground_state": {"method": "r²SCAN", "program": "dft", "energy_above_hull_meV_per_atom": 21, "magnetic_order": "none"}, "notes_on_the_results": {"notes": ["Without the coupling, the valence edge at L has three levels within 280 meV. With it, the second pair of levels there lies 175 meV lower than the first, and the third 379 meV lower. The closest fit to one threefold level has a split-off energy of 207 meV, with the reverse of the coupling's sign in p orbitals. That doesn't count as a value, since unrelated levels can fit an energy so far under their spread by chance.", "Without the coupling, the conduction edge isn't a threefold level that lies clear of the other bands, so it gets no split-off energy.", "Spins at the valence edge: the band's two branches lie 6.3 meV apart. The edge lies 0.088 Å⁻¹ from L, where time reversal makes them meet, and 1.6 meV higher than the band there. Near L they have no splitting that is linear in k, or one with a coefficient under 0.05 eV Å. The fit gives about 0.038, which is too small to be resolved here.", "Spins at the conduction edge: the band's two branches lie 3.0 meV apart. The edge lies 0.104 Å⁻¹ from M, where time reversal makes them meet, and under 1 meV lower than the band there. Near M they have no splitting that is linear in k, or one with a coefficient under 0.05 eV Å. The fit gives about 0.016, which is too small to be resolved here."]}, "run_times": {"this_property": ["r²SCAN+SOC single point with band energies (9 atoms, 80 k-points, with a search for the band edges over many further k-points): 20 s on 16 vCPUs (Intel Xeon)."]}}